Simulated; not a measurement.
{"formula": "SrHfO3", "space_group": "Pnma", "property": "orbital make-up of the electronic states", "method": {"name": "r²SCAN, with Löwdin's projections of the states", "program": "our DFT code", "known_error": "In our tests on 61 crystals, our DFT code and VASP agreed within 0.05 eV on a centre and 1 point on a share nine times in ten, but another choice of orbitals often changes a share by 10 to 60% of itself, and typically moves a centre by 0.1 eV, or by 0.3 for an early metal's d and 0.7 for a metal's p."}, "notes": ["Our DFT code projects the states on free atoms' orbitals, made orthogonal by Löwdin's method, and our own script averages over energy, so counts and shares are approximate.", "A shell's centre is the mean energy of the middle 80% of its filled states, over all its element's atoms, and its marks are the means around their 10% and 90% points. Its count includes its share of the bonds, so a formally empty shell has one too.", "What a shell has below the lowest energy that is counted, as in the 2s bands of N, O and F, is left out, so its count can be short.", "Energies are from the valence-band top, and states are counted down to −12 eV. A shell may have gaps between its marks, so its centre is a mean and needn't be a level. Weight in a distant band can pull a mark far out, and the centre too.", "The shares of the highest filled and the lowest empty state are means over any states that are degenerate with them. Those within 0.3 eV can differ, since a flatter band nearby can outweigh that state.", "The rest of the states lies in shells that aren't named, such as most elements' outer s, or in no orbital, as between the atoms. Most metals' empty p shells aren't projected on, so their neighbours' counts and shares take in part of that weight.", "The empty d shell of Sr is projected on for the shares, and not for the counts.", "The d shell of Sr is wide enough to take in part of the neighbours' states, so its weight in the filled states can be too high.", "These states are calculated without spin–orbit coupling, which would split Hf 5d.", "The remaining notes are on the crystal's structure and ground state.", "The gap in r²SCAN is typically 20 to 30% too narrow, by our tests.", "With spin–orbit coupling a gap in r²SCAN is usually too narrow, so it needn't be nearer the real one than the gap without."], "values": {"filled_shells": {"Hf 5d": {"electrons_per_atom": 1.8, "centre_eV": -2.64, "lower_mark_eV": -3.6, "upper_mark_eV": -1.4}, "O 2p": {"electrons_per_atom": 5.1, "centre_eV": -1.6, "lower_mark_eV": -3.4, "upper_mark_eV": -0.3}}, "shares_within_0.3_eV_of_the_valence_band_top_percent": {"O 2p": 95, "Sr 4d": 2, "Hf 5d": 1, "the rest": 2}, "shares_within_0.3_eV_of_the_conduction_band_bottom_percent": {"Hf 5d": 85, "Sr 4d": 11, "O 2p": 3, "the rest": 1}, "shares_of_the_highest_filled_state_percent": {"O 2p": 97, "the rest": 3}, "shares_of_the_lowest_empty_state_percent": {"Hf 5d": 86, "Sr 4d": 11, "O 2p": 3, "the rest": 1}}, "structure": {"cell": {"a": 5.798, "b": 8.164, "c": 5.769}, "sites": [["Sr", "4c", 0.0264, 0.25, 0.4943], ["Hf", "4a", 0, 0, 0], ["O", "4c", 0.4848, 0.25, 0.5696], ["O", "8d", 0.2178, 0.5365, 0.7176]], "relaxed_in": "r²SCAN", "starting_structure": "a calculated one from the Materials Project"}, "ground_state": {"method": "r²SCAN", "program": "our DFT code", "energy_above_hull_meV_per_atom": 0, "magnetic_order": "none"}, "run_times": {"this_property": ["Our DFT code, r²SCAN single point with density of states, 2 runs (20 atoms, 75 k-points, 700-point k-mesh for the density of states): 33 to 68 s each on 16 vCPUs (AMD EPYC).", "Of these, the runs added for the analysis of the shells used 18 vCPU-minutes.", "Of these, the runs added for the analysis of the band edges used 8.8 vCPU-minutes."]}}